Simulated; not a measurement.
{"formula": "SrLa2Pt", "space_group": "R-3m", "property": "magnetic ground state among collinear orders", "method": {"name": "r²SCAN", "program": "dft", "known_error": "On metals with no moment on V to Ni or in an f shell in our tests, it told rightly whether a magnet has a net moment or is an antiferromagnet in 4 of 7, gave moments to 7 of 18 that have no magnetic order, and made weak magnets' moments several times too large. Its competing phases and elements may have used any of our builds. Put on one zero, their energies agreed within 0.13 meV per atom in nine of ten, but about one magnetic run in fifty ended in another state."}, "notes": ["The moments are spins alone, and a site's is that within a sphere whose radius is about 0.4 of its atom's shortest bond.", "The values with spin–orbit coupling rest on a further run, with no atom moved and the spins started along c. All the others leave it out.", "The polarisation is averaged over about 0.1 eV."], "caution": "Some of these results are doubtful; see the notes after them.", "structure": {"cell": {"a": 4.266, "c": 31.215}, "sites": [["Sr", "3a", 0, 0, 0], ["La", "6c", 0, 0, 0.2177], ["Pt", "3b", 0, 0, 0.5]], "relaxed_in": "r²SCAN", "starting_structure": "a calculated one from the Alexandria database"}, "values": {"magnetic_order": "ferromagnetic", "kind_of_order_is_decided_in_this_method": false, "net_moment_μB_per_formula_unit": 0.46, "magnetisation_T": 0.033, "site_moments_μB": {"Sr": 0.16}, "spin_polarisation_at_fermi_level_percent": 21, "with_spin_orbit": {"sizes_of_spin_moments_μB": {"Sr": 0.16}, "net_spin_moment_μB_per_formula_unit": 0.43}, "without_it_on_the_same_k_points": {"sizes_of_spin_moments_μB": {"Sr": 0.16}, "net_spin_moment_μB_per_formula_unit": 0.47}, "list_of_orders": [{"order": "parallel spins", "energy_meV_per_magnetic_atom": 0}, {"order": "parallel spins (0.2 μB on only half of the Sr)", "energy_meV_per_magnetic_atom": 2.6}, {"order": "no moments", "energy_meV_per_magnetic_atom": 21}]}, "ground_state": {"method": "r²SCAN", "program": "dft", "energy_above_hull_meV_per_atom": 87}, "notes_on_the_results": {"notes": ["By their coarse meshes of k-points, the list's energies can be several meV off.", "The magnetic order is undecided, since a rougher run with opposed spins, which are slight within the atomic spheres, ended near or below parallel spins and wasn't followed up. The values are for the lowest of the other states. DFT often gives a metal weak moments that the real one lacks, so this one's may not be real.", "No state is clearly lower than this one, of those found from five collinear starts. The list's distances and energies, per Sr, are from rougher runs with fewer k-points, on the structure relaxed from parallel spins. With the two compared states relaxed and with the full k-points, the best other state lies 19.0 meV per Sr higher. One rougher run, whose opposed spins are slight within the atomic spheres, ended 1.5 meV per Sr above parallel spins, and isn't counted among the other states. So parallel spins may lead by less or not at all."]}}